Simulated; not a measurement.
{"formula": "C15H6CuN7S", "space_group": "Pmn2_1", "property": "orbital make-up of the electronic states", "method": {"name": "r²SCAN+rVV10, with Löwdin's projections of the states", "program": "our DFT code", "known_error": "In our tests on 61 crystals, our DFT code and VASP agreed within 0.05 eV on a centre and 1 point on a share nine times in ten, but another choice of orbitals often changes a share by 10 to 60% of itself, and typically moves a centre by 0.1 eV, or by 0.3 for an early metal's d and 0.7 for a metal's p."}, "notes": ["Our DFT code projects the states on free atoms' orbitals, made orthogonal by Löwdin's method, and our own script averages over energy, so counts and shares are approximate.", "A shell's centre is the mean energy of the middle 80% of its filled states, over all its element's atoms, and its marks are the means around their 10% and 90% points. Its count includes its share of the bonds, so a formally empty shell has one too.", "Energies are from the valence-band top, and states are counted down to −12 eV. A shell may have gaps between its marks, so its centre is a mean and needn't be a level. Weight in a distant band can pull a mark far out, and the centre too.", "The shares of the highest filled and the lowest empty state are means over any states that are degenerate with them. Those within 0.3 eV can differ, since a flatter band nearby can outweigh that state.", "The rest of the states lies in shells that aren't named, such as most elements' outer s, or in no orbital, as between the atoms. Most metals' empty p shells aren't projected on, so their neighbours' counts and shares take in part of that weight.", "The remaining notes are on the crystal's structure and ground state.", "r²SCAN+rVV10 puts Cu's and Ag's filled d levels too high, so such a compound's gap is typically 0.6 to 1.1 eV too narrow, and can close."], "caution": "Some of these results are doubtful; see the notes after them.", "values": {"filled_shells": {"Cu 3d": {"electrons_per_atom": 9.6, "centre_eV": -1.19, "lower_mark_eV": -3.7, "upper_mark_eV": -0.3}, "C 2p": {"electrons_per_atom": 2.4, "centre_eV": -6.34, "lower_mark_eV": -10.2, "upper_mark_eV": -3.2}, "N 2p": {"electrons_per_atom": 3.4, "centre_eV": -5.01, "lower_mark_eV": -7.6, "upper_mark_eV": -3.0}, "H 1s": {"electrons_per_atom": 0.6, "centre_eV": -7.4, "lower_mark_eV": -10.6, "upper_mark_eV": -4.9}, "S 3p": {"electrons_per_atom": 4.4, "centre_eV": -3.3, "lower_mark_eV": -7.2, "upper_mark_eV": -0.5}}, "shares_within_0.3_eV_of_the_valence_band_top_percent": {"Cu 3d": 61, "S 3p": 18, "N 2p": 12, "C 2p": 3, "H 1s": 1, "the rest": 5}, "shares_within_0.3_eV_of_the_conduction_band_bottom_percent": {"C 2p": 58, "N 2p": 36, "Cu 3d": 3, "the rest": 3}, "shares_of_the_highest_filled_state_percent": {"Cu 3d": 59, "S 3p": 22, "N 2p": 12, "C 2p": 2, "the rest": 5}, "shares_of_the_lowest_empty_state_percent": {"C 2p": 55, "N 2p": 36, "Cu 3d": 5, "the rest": 3}}, "structure": {"cell": {"a": 22.631, "b": 6.051, "c": 5.285}, "sites": [["Cu", "2a", 0, 0.0507, -0.0098], ["C", "2a", 0, 0.5704, 0.182], ["C", "4b", 0.0868, 0.9434, 0.6056], ["C", "4b", 0.1061, 0.2767, 0.7984], ["C", "4b", 0.1323, 0.9763, 0.4323], ["C", "4b", 0.1441, 0.8159, 0.2438], ["C", "4b", 0.153, 0.3221, 0.6385], ["C", "4b", 0.1662, 0.171, 0.4483], ["C", "4b", 0.2126, 0.2089, 0.2724], ["N", "2a", 0, 0.7546, 0.112], ["N", "4b", 0.0733, 0.0924, 0.7832], ["N", "4b", 0.154, 0.6876, 0.0876], ["N", "4b", 0.2492, 0.2369, 0.1236], ["H", "4b", 0.0607, 0.7933, 0.5997], ["H", "4b", 0.0943, 0.3922, 0.9464], ["H", "4b", 0.1787, 0.4715, 0.6628], ["S", "2a", 0, 0.3208, 0.3006]], "relaxed_in": "r²SCAN+rVV10", "starting_structure": "a measured one from the Crystallography Open Database"}, "ground_state": {"method": "r²SCAN+rVV10", "program": "our DFT code", "energy_above_hull_meV_per_atom": 350, "magnetic_order": "none"}, "notes_on_the_results": {"notes": ["What a shell has below the lowest energy that is counted, as in the 2s bands of N, O and F, is left out, so its count can be short. That limit may run through a band here, so the marks and centres of C 2p and H 1s may depend on it."]}, "run_times": {"this_property": ["Our DFT code, r²SCAN+rVV10 single point with density of states (60 atoms, 90 k-points, 297-point k-mesh for the density of states): 4.0 min on 16 vCPUs (AMD EPYC)."]}}